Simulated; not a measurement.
{"film": "Cu", "face": "Cu(111)", "precursor": "Cu(dmap)2", "co_reactants": ["H2O2"], "abbreviations": {"Hdmap": "1-dimethylamino-2-propanol, C5H13NO", "dmap": "1-dimethylamino-2-propoxide, C5H12NO"}, "about": "A calculated cycle of thermal atomic layer deposition (ALD), in growth on one face of the film itself, so it says nothing of nucleation on another material. Its values are calculated, and use a measurement only where they say so. The precursor and the process may never have been tried, and volatility wasn't calculated. * marks an adsorbed species, (g) a gas and (s) a solid. Formulas show which atoms are joined, and no multiple bonds.", "caveat": "In rev-vdW-DF2's tests of this slab with Cl, CO and an adatom, a finer k-mesh than the energies' moved an energy of adsorption by up to 0.02 eV (1.4%), a wider cell (where the site was the same) by 0.03 eV (2.2%), and more held layers by 0.04 eV (3.0%), where the percentages are of those energies' mean size.", "series": ["Thermal ALD on Cu(111) with H2O2, in which the metal's precursor changes", "Thermal ALD on Cu(111) from Cu(dmap)2, in which the co-reactant changes", "Thermal ALD from Cu(dmap)2 and H2O2, in which the film or its face changes"], "conditions": "Cu(dmap)2 at 10 Pa for 2 s, then H2O2 at 100 Pa for 10 s, each followed by 5 s in vacuum.", "method": {"slab": "The slab was cut from the crystal at rev-vdW-DF2's lattice (a = 3.608 Å), and is 6.2 Å thick, with its lowest 50% of atoms held.", "dft": "Plane-wave PAW DFT in our DFT code. Each adsorbed fragment and each step was calculated alone on a slab about 11 to 14 Å wide. Learned potentials proposed poses and paths, and rev-vdW-DF2 gave the structures and the adsorbates' harmonic vibrations. r²SCAN+rVV10, optB88-vdW and RPBE are single points on those. optB88-vdW is close kin to rev-vdW-DF2, so their agreement shows little. RPBE has no dispersion, and can leave a molecule unbound on those structures, which acts as a false barrier to its landing, so its kinetics means little for bulky precursors.", "network": "The steps were listed by rule: the loss of each ligand, the scissions of small fragments, chosen transfers of H and of ligands, and the ways to volatile products. A step outside that list may be faster. A metal complex or silane that any of our cycles doses is taken only in the pose in which it lands, even where a step makes it on the face. Some have a form that is lower by 0.2 to about 2 eV, so such a step can be far too slow. A larger ligand breaks down only by the one or two routes that a rough search with the learned potential PET-MAD found easiest, and takes H in one order. That choice matters: for one Ru precursor, adding other cycles' carbon fragments cut the growth 7 to 600 times, and the precursor's own deposition thousands of times.", "rates": "Harmonic transition-state theory, on the adsorbates' own modes less a saddle's lowest, with those under 50 cm⁻¹ raised to that, and ideal gases with their full entropy. There's no tunnelling, and equivalent paths count once. Diffusion and a molecule's landing in its adsorbed state are assumed to have no barrier. An atom joins or leaves a solid, with no barrier, as a bare adatom. On a flat face a lone one usually lies well above the solid, so the last ligand may leave more easily at a real step or island. A metal atom can also do so with one of the face's O, as at a kink, and in a further run with one halogen. Either can give etching, which may or may not be real. Where DFT's layers of a compound film's own elements, or of Al or Zn, gather into islands, atoms also pass straight between those and the solids, which can speed etching as well as growth, though a step's values are a lone adatom's. Other atoms first have to leave theirs.", "simulation": "Our own mean-field rate equations, with 15 sites a nm² and nothing fitted to measurements, ran from the clean face for up to 100 cycles. Residues can go on building up for thousands, so even a growth that isn't marked as still changing may later fall, or stop. By-products never return, one with a metal, Si or B but no C or H leaves no faster than its vapour pressure in that functional allows (where it isn't also a reactant, and the calculated solids and 100 Pa of O2 can make it up; RPBE's is often many powers of ten above the others', and can give false etching), and the face keeps its structure. In a cycle, residues stay on top and block the face, and a solid that their chemical potentials favour is only noted. The precursor was also run by itself, on the steps that all its cycles on this face share, and once more with its metal's carbides, nitrides, oxides and phosphides free to grow and one atomic layer of the film within reach. Any carbon of its own can also become graphite, with no barrier, in a third such run, and in no other. In those three its own O, and its N except on a nitride, are crowded as its other fragments are. No other solid has a surface of its own, so the model can miss the growth of an oxide that ends a real window. The cycles ended sooner only where they repeated exactly, or were very slow to integrate. Any others are marked as still changing if their deposit varied by over 5% plus 0.005 atoms a nm² in the last 30, unless they swing. A swing's mean can depend on the time steps. Bare foreign adatoms that are under 1e-20 a site name no solid, unless the face also holds islands of them, or bare carbon chains.", "crowding": "A fragment's binding weakens as in DFT's layers of it, or of one with the same two or more atoms other than H, and steeply beyond the densest, which a small cell can make too sharp for a large ligand. Any other, and NH3, is raised by the layer's spreading pressure times its van der Waals footprint, and if it's volatile by at most its binding. Any attraction in DFT's layers is left out, unless single atoms gather into islands. A gas with a calculated vapour pressure counts as volatile above 1e-4 Pa, a sharp switch that can itself start or stop the growth. Only this cycle's own layers lend their curves, so another cycle on this face may crowd the same fragment differently. A molecule that may lie on top of the layer takes almost no room, so one that evaporates slowly can pile up past a layer. A metal complex's saddle is raised as its reactants are, and any other by the mean of its two sides. There are no hydrogen bonds between unlike species, so NH3 and H2O are hindered too much. In 5678 of our rev-vdW-DF2 calculations of a fragment or a saddle in a layer of another, made after this rule was chosen, the mean rise was 0.52 eV, and 0.80 eV by this rule, whose mean error was 0.50 eV (77% of the rises' mean size). 40% of those layers were of O, CO, Cl or F, and 75% on pure metals. A full layer can jam, since a step's products need their whole size in it, which can give a false lack of growth. Growth can be very sensitive to those sizes: making one residue 7% smaller cut one cycle's a hundredfold, and giving fragments that differ only in H their own sizes, in place of one, moved some onsets by over 200 K, in several functionals alike. The model also assumes that H crowds only H, that bare metal atoms crowd only each other, that a co-reactant's own O, N, halogen, Si, B, Al or Zn species crowd only each other (but for O beside a halide or oxide precursor), and that all the rest crowd each other. In DFT's layers those groups do crowd each other. The assumption stands in for a real layer's defects and for reactions on top of it, so the groups' amounts can add up to more than a real face holds. One further run has a single group. Where a layer was calculated in two cells, and its lone fragment binds more strongly in the wider one than in the narrower, that gain is left out, as is any smaller repulsion."}, "checks_against_measurements": ["This model missed our pass mark against published processes (70% of each outcome right, and temperatures within 50 K, better than guessing their median and 75% in order). So did an earlier version, whose cases guided its changes. It ran at its own doses, on flat faces, and is fitted to no case, but wasn't built blind to any. Growth counted, self-limited or not, at any temperature that the paper tried, unless one foreign solid stayed favoured. The figures are rev-vdW-DF2's. Its new cases are too few for a pass. Of 6 processes that grew the metal, it grew it in 3, but all of those are just old cases with one more dose. In 6 that grew an oxide or a nitride, it grew no metal, but nothing else either. For 7 precursors, its temperatures of decomposition were a mean 219 K from the published ones (42% of the absolute temperature; +162 K with its sign), or 120 K (23%; +40 K) if their carbon can become graphite, against 85 K for guessing their median. Many of the published ones are only upper bounds, and one is disputed. On the old cases, which are no test of the changes, it grew the metal in 19 of the 24 that did (RPBE in 4, and rev-vdW-DF2 in 2 if every adsorbate crowds every other), and wrongly in 3 of the 11 that didn't. It was off by 78 K (16%; +58 K) in 18 lowest reported temperatures of growth, against 47 K for guessing, and by 267 K (50%; +255 K) in 8 of decomposition, or 126 K (24%; +37 K) with graphite, against 86 K. Temperatures outside 50 to 650 °C count as those ends, and without graphite 9 of the 15 precursors didn't decompose below 650 °C. Most of the processes that grew the metal burn the ligands of Ru, Rh or Ir, and none confirms the model's growth from a chloride, or of a silicide or an aluminide.", "The model also missed our pass mark on published processes for Co, Cu, Ni, Pt, W and four nitrides, with no silicide or aluminide among them. They were listed beforehand, but the model was then changed after runs on closely related cycles, and a few weren't calculated. In rev-vdW-DF2 it grew the metal in 13 of 15 that did (7 if every adsorbate crowds every other, and 4 in RPBE), though two of those were only a Cu precursor's own decomposition. The count stayed at 13 until more of nitrogen's steps were added, which made it 14, but that came after these results had been seen, so the gain is no test. It grew the metal in just 2 of 12 more that had been set aside as poorer tests. It grew a conducting nitride in 2 of 10 that did, and only from 450 °C. Of 28 that gave an oxide, another nitride or nothing, it wrongly grew the conductor in 11 (4 with that crowding), and nothing in 14. With O₂ or O₃ as the only co-reactant, all 12 processes of Co, Cu, Ni and W really gave oxides, but it gave the metal in 7. It was off by a mean 122 K (23% of the absolute temperature; +89 K with its sign) in 11 lowest reported temperatures of growth, most of all on the nitrides, against 79 K for guessing their median. In 11 temperatures of decomposition, many only bounds and none on Cu or Ni, it was off by 264 K (51%; +264 K), or 135 K (26%; +84 K) with graphite, against 66 K. Those figures count as 650 °C the 2 that didn't grow below that, and the 7 that didn't decompose (1 with graphite).", "Against the tabulated enthalpies of 26 whole reactions of 12 precursors (halides, carbonyls and RuO₄), for each molecule of precursor, the mean absolute error was 1.57 eV (47% of the mean size) in rev-vdW-DF2, 1.59 (47%) in r²SCAN+rVV10, 1.94 (57%) in optB88-vdW and 1.76 (52%) in RPBE. Every one was too far uphill in every method, so the methods' spread doesn't show this error. VASP repeated three of them in all but RPBE, and was a further 0.05 to 0.36 eV uphill (2% to 13% of the error). In rev-vdW-DF2, 93 differences between them of over 0.3 eV (5.1 on average) were 15% off, and 95% had the right sign. So rev-vdW-DF2 missed our pass mark (0.5 eV and 15%). For 3 that burn two precursors' ligands, the mean absolute error was 5.53 eV (8.9% of the mean size) in rev-vdW-DF2, 4.46 (7.1%) in r²SCAN+rVV10, 5.67 (9.1%) in optB88-vdW and 4.88 (7.8%) in RPBE. So rev-vdW-DF2 missed our pass mark (the same).", "Against 15 barriers of small molecules on Ru, Rh, Ir and NiAl, derived from measurements (three are those of functionals that match molecular beams, one of them RPBE), the mean absolute error was 0.41 eV (46% of the mean size) in rev-vdW-DF2, 0.50 (55%) in r²SCAN+rVV10, 0.35 (39%) in optB88-vdW and 0.16 (18%) in RPBE. On average rev-vdW-DF2 put the 7 from the gas 0.56 eV (77%) too low, the 5 splittings on the surface 0.29 eV (31%) too low and the 3 recombinations 0.28 eV (22%) too high. In rev-vdW-DF2, 29 differences between them of over 0.2 eV (0.87 on average) were 58% off, and 86% had the right sign. So rev-vdW-DF2 missed our pass mark (0.2 eV and 25%, with differences under 50% off and 85% right in sign). RPBE met it. Trends between faces are barely tested. No measured case had a halogen, a precursor or a large ligand, or was on Mo or a silicide.", "Against 9 binding energies of H, O and small molecules on Ru, Rh and Ir, derived from measurements, the mean absolute error was 0.33 eV (29% of the mean size) in rev-vdW-DF2, 0.49 (43%) in r²SCAN+rVV10, 0.33 (29%) in optB88-vdW and 0.29 (25%) in RPBE. In rev-vdW-DF2, all of them were too strong. RPBE's error is mostly that of NH₃ and two alkanes, which it binds too weakly or not at all. In rev-vdW-DF2, 7 differences between them of over 0.2 eV (0.61 on average) were 25% off, and 100% had the right sign. So rev-vdW-DF2 missed our pass mark (0.2 eV and 25%, with differences under 50% off and 85% right in sign). Trends between faces are barely tested. No measured case had a halogen, a precursor or a large ligand, or was on Mo or a compound."], "this_network": {"fragments": 124, "steps": {"with a saddle": 235, "with no saddle on their lowest proposed path": 3, "with an estimated top": 1}, "layers": 18}, "how_steps_are_given": "Each functional's list is the reaction energy and the barrier (electronic, in eV), and log10 of the rate constant per second at 200, 300 and 400 °C. All are for the bare face, and count from reactants that lie apart, so crowding changes them. A rate is the constant times each reactant's coverage, and a landing's is for one site at its dose's pressure. The bonds and the prefactor are rev-vdW-DF2's, and the prefactor goes with the electronic barrier at 300 °C. The lists of fastest steps rank only scissions, chosen transfers and desorption, and not additions or most other reverse steps, which may be faster.", "cycle": {"simulation": "rev-vdW-DF2's at 125 °C", "outcome": "unlimited growth, with solid C favoured", "its last cycle's balance for each Cu atom, to two figures, without traces but with side reactions, which an endless supply of gas can make huge": "Cu(dmap)2(g) → Cu(s) + 0.084 Hdmap(g) + 1.9 CH3N(CH3)CH2C(CH3)O(g) + 0.9 H2(g)", "route": "One closed route along that cycle's net flows, for one unit of Cu. Others run beside it, so its net reaction needn't be the balance. On balance this route takes up no H2O2.", "net": {"reaction": "Cu(dmap)2(g) → Cu(s) + 2 CH3N(CH3)CH2C(CH3)O(g) + H2(g)", "electronic energy, and free energy at 200, 300 and 400 °C with each gas at 1 bar, in eV": {"rev-vdW-DF2": [0.31, -1.78, -2.15, -2.52], "r²SCAN+rVV10": [0.69, -1.4, -1.77, -2.14], "optB88-vdW": [0.39, -1.7, -2.07, -2.44], "RPBE": [-0.35, -2.44, -2.81, -3.18]}, "agreement": "The functionals agree on the sign at 300 °C, where they differ by up to 1.04 eV, or 47% of its mean size.", "by_other_methods": {"about": "Enthalpy at 298 K, partly from measurement. The gases and the solid's free atoms are in each method, in Gaussians, with rev-vdW-DF2's vibrations. The atoms condense by their elements' measured enthalpies of sublimation (CRC Handbook, 2000), and a compound forms from its elements in rev-vdW-DF2. It has no spin–orbit coupling, whose lowering of a heavy atom would put deposition further downhill. No rate or simulation uses it. Against the tabulated enthalpies of 12 reductions of gaseous halides and oxides by H₂, the mean absolute error was 0.46 eV (20% of the mean size) in ωB97M-V, 0.55 (23%) in ωB97M(2) and 0.35 (15%) in CCSD(T). So ωB97M-V missed our pass mark (0.5 eV and 15%). On the 26 reactions by which the slabs' methods were checked, the mean absolute error was 0.72 eV (21% of the mean size) in ωB97M-V, 0.85 (25%) in ωB97M(2) and 0.32 (9.4%) in CCSD(T). On the 3 that burn ligands, the mean absolute error was 1.68 eV (2.7% of the mean size) in ωB97M-V, 1.68 (2.7%) in ωB97M(2) and 0.32 (2.1%) in CCSD(T) (on the 1 that gave a value). No scored case had Rh or Ir.", "enthalpy_at_25_°C_eV": {"ωB97M-V": 0.3, "ωB97M(2)": 0.35}}}, "doses": [{"dose": "Cu(dmap)2", "sum": "Cu(dmap)2(g) → Cu(s) + 2 CH3N(CH3)CH2C(CH3)O(g) + H2(g)", "steps": [{"step": "Cu(dmap)2(g) → Cu(dmap)2*", "rev-vdW-DF2": [-2.25, 0.0, 3.7, 3.7, 3.6], "r²SCAN+rVV10": [-2.65, 0.0, 3.7, 3.7, 3.6], "optB88-vdW": [-2.51, 0.0, 3.7, 3.7, 3.6], "RPBE": [0.02, 0.02, -2.1, -1.9, -1.8]}, {"step": "Cu(dmap)2* → Cu(CH3N(CH3)CH2C(CH3)O)(dmap)* + H*", "rev-vdW-DF2": [0.14, 0.81, 6.4, 7.6, 8.5], "r²SCAN+rVV10": [0.08, 0.78, 6.6, 7.8, 8.7], "optB88-vdW": [0.21, 0.86, 5.8, 7.1, 8.1], "RPBE": [-0.06, 0.95, 4.8, 6.4, 7.4], "bonds_at_the_saddle": "C–H 1.72 Å", "log10_prefactor": 14.7}, {"step": "Cu(CH3N(CH3)CH2C(CH3)O)(dmap)* → Cu(dmap)* + CH3N(CH3)CH2C(CH3)O*", "note": "Its lowest proposed path had no saddle. Any further barrier is the height of a pose on that path over the lowest one.", "rev-vdW-DF2": [0.1, 0.14, 11.6, 11.9, 12.1], "r²SCAN+rVV10": [0.0, 0.1, 12.1, 12.5, 12.7], "optB88-vdW": [0.13, 0.13, 11.3, 11.6, 11.9], "RPBE": [0.32, 0.37, 9.3, 10.0, 10.5], "log10_prefactor": 13.2}, {"step": "Cu(dmap)* → Cu* + dmap*", "rev-vdW-DF2": [0.28, 0.6, 7.0, 8.0, 8.8], "r²SCAN+rVV10": [0.29, 0.63, 6.6, 7.7, 8.5], "optB88-vdW": [0.26, 0.57, 7.2, 8.2, 8.9], "RPBE": [0.52, 0.63, 6.7, 7.8, 8.5], "bonds_at_the_saddle": "Cu–N 3.01 Å", "log10_prefactor": 13.3}, {"step": "dmap* → CH3N(CH3)CH2C(CH3)O* + H*", "rev-vdW-DF2": [0.72, 1.18, 2.8, 4.7, 6.1], "r²SCAN+rVV10": [0.82, 1.28, 1.8, 3.8, 5.3], "optB88-vdW": [0.74, 1.22, 2.4, 4.4, 5.8], "RPBE": [0.42, 1.1, 3.7, 5.4, 6.7], "bonds_at_the_saddle": "C–H 1.68 Å", "log10_prefactor": 15.1}, {"step": "CH3N(CH3)CH2C(CH3)O* → CH3N(CH3)CH2C(CH3)O(g)", "times": "2", "rev-vdW-DF2": [0.86, 0.86, 9.5, 10.9, 11.9], "r²SCAN+rVV10": [1.2, 1.2, 5.9, 8.0, 9.4], "optB88-vdW": [1.0, 1.0, 8.0, 9.7, 10.9], "RPBE": [-0.52, 0.0, 13.0, 13.1, 13.1], "log10_prefactor": 18.5}, {"step": "2 H* → H2*", "rev-vdW-DF2": [0.37, 0.91, 4.5, 6.2, 7.4], "r²SCAN+rVV10": [0.67, 1.01, 3.6, 5.4, 6.7], "optB88-vdW": [0.27, 0.94, 4.3, 6.0, 7.2], "RPBE": [0.19, 0.94, 4.3, 6.0, 7.2], "bonds_at_the_saddle": "H–H 1.00 Å", "log10_prefactor": 14.2}, {"step": "H2* → H2(g)", "rev-vdW-DF2": [0.04, 0.04, 11.2, 11.1, 11.0], "r²SCAN+rVV10": [0.05, 0.05, 11.1, 11.1, 11.0], "optB88-vdW": [0.05, 0.05, 11.1, 11.0, 11.0], "RPBE": [-0.02, 0.0, 11.9, 11.6, 11.5], "log10_prefactor": 11.4}, {"step": "Cu* → Cu(s)", "reaction_energy_eV": {"rev-vdW-DF2": -0.81, "r²SCAN+rVV10": -0.97, "optB88-vdW": -0.76, "RPBE": -0.7}}]}]}, "competing_reactions": {"fastest_steps_of_each_reactant_and_ligand": {"Cu(dmap)2*": [{"step": "Cu(dmap)2* → Cu(dmap)* + dmap*", "rev-vdW-DF2": [-0.47, 0.26, 9.4, 9.9, 10.2], "r²SCAN+rVV10": [-0.74, 0.14, 10.6, 10.9, 11.1], "optB88-vdW": [-0.4, 0.27, 9.3, 9.8, 10.2], "RPBE": [-0.17, 0.59, 5.8, 6.9, 7.7], "bonds_at_the_saddle": "Cu–O 2.57 Å", "log10_prefactor": 12.1}, {"step": "Cu(dmap)2* → Cu(CH3N(CH3)CH2C(CH3)O)(dmap)* + H*", "values": "as above"}, {"step": "Cu(dmap)2* + O* → Cu(CH3N(CH3)CH2C(CH3)O)(dmap)* + OH*", "rev-vdW-DF2": [-0.42, 0.83, 6.2, 7.5, 8.5], "r²SCAN+rVV10": [-0.42, 0.98, 4.7, 6.2, 7.3], "optB88-vdW": [-0.37, 0.86, 5.9, 7.3, 8.2], "RPBE": [-0.64, 0.86, 6.0, 7.3, 8.2], "bonds_at_the_saddle": "C–H 1.45 Å, H–O 1.15 Å", "log10_prefactor": 14.8}, {"step": "Cu(dmap)2* → Cu(dmap)2(g)", "rev-vdW-DF2": [2.25, 2.25, -5.4, -1.3, 1.5], "r²SCAN+rVV10": [2.65, 2.65, -9.7, -4.8, -1.5], "optB88-vdW": [2.51, 2.51, -8.2, -3.6, -0.4], "RPBE": [-0.02, 0.0, 13.0, 13.1, 13.1], "log10_prefactor": 18.4}], "H2O2*": [{"step": "H2O2* → 2 OH*", "rev-vdW-DF2": [-3.24, 0.08, 11.9, 12.0, 12.1], "r²SCAN+rVV10": [-3.82, 0.05, 12.1, 12.2, 12.3], "optB88-vdW": [-3.26, 0.07, 11.9, 12.0, 12.1], "RPBE": [-2.69, 0.2, 10.6, 10.9, 11.2], "bonds_at_the_saddle": "O–O 1.53 Å", "log10_prefactor": 12.7}, {"step": "H2O2* → H2O2(g)", "rev-vdW-DF2": [0.38, 0.38, 11.4, 12.0, 12.3], "r²SCAN+rVV10": [0.54, 0.54, 9.8, 10.6, 11.2], "optB88-vdW": [0.42, 0.42, 11.1, 11.7, 12.1], "RPBE": [-0.07, 0.0, 13.0, 13.1, 13.1], "log10_prefactor": 15.3}, {"step": "dmap* + H2O2* → Hdmap* + OOH*", "rev-vdW-DF2": [0.19, 0.19, 10.8, 11.2, 11.5], "r²SCAN+rVV10": [0.27, 0.27, 10.0, 10.6, 11.0], "optB88-vdW": [0.17, 0.17, 11.1, 11.4, 11.7], "RPBE": [0.12, 0.22, 10.8, 11.0, 11.1], "bonds_at_the_saddle": "O–H 1.18 Å, O–H 1.25 Å", "log10_prefactor": 12.9}], "dmap*": [{"step": "dmap* + H2O2* → Hdmap* + OOH*", "values": "as above"}, {"step": "dmap* → CH3N(CH3)CH2C(CH3)O* + H*", "values": "as above"}]}, "the_precursor_alone": {"about": "One dose and purge of the precursor on the clean face at 400 °C, in rev-vdW-DF2's simulation.", "gases_given_off_less_taken_up_per_nm2": {"CH3N(CH3)CH2C(CH3)O(g)": 250000, "Cu(dmap)2(g)": -120000, "H2(g)": 120000, "Hdmap(g)": 360}, "left_on_each_nm2": {}, "one_of_its_routes": "Cu(dmap)2(g) → Cu(s) + 2 CH3N(CH3)CH2C(CH3)O(g) + H2(g)", "steps": [{"step": "Cu(dmap)2(g) → Cu(dmap)2*", "values": "as above"}, {"step": "Cu(dmap)2* → Cu(dmap)* + dmap*", "values": "as above"}, {"step": "Cu(dmap)* → Cu* + dmap*", "values": "as above"}, {"step": "dmap* → CH3N(CH3)CH2C(CH3)O* + H*", "times": "2", "values": "as above"}, {"step": "CH3N(CH3)CH2C(CH3)O* → CH3N(CH3)CH2C(CH3)O(g)", "times": "2", "values": "as above"}, {"step": "2 H* → H2*", "values": "as above"}, {"step": "H2* → H2(g)", "values": "as above"}, {"step": "Cu* → Cu(s)", "values": "as above"}]}, "by_thermodynamics": {"about": "Each reactant's most favourable overall reaction by itself or with the film, whatever its rate, among the calculated solids and this network's gases, by rev-vdW-DF2's free energy at 300 °C.", "Cu(dmap)2": {"reaction": "Cu(dmap)2(g) → Cu(s) + 3 C(s) + CO2(g) + N2(g) + 6 CH4(g)", "electronic energy, and free energy at 200, 300 and 400 °C with each gas at 1 bar, in eV": {"rev-vdW-DF2": [-3.91, -9.41, -10.43, -11.43], "r²SCAN+rVV10": [-3.74, -9.24, -10.25, -11.26], "optB88-vdW": [-3.98, -9.49, -10.5, -11.51], "RPBE": [-5.63, -11.13, -12.14, -13.15]}, "agreement": "The functionals agree on the sign at 300 °C, where they differ by up to 1.89 eV, or 17% of its mean size."}, "H2O2": {"reaction": "2 Cu(s) + H2O2(g) → Cu2O(s) + H2O(g)", "electronic energy, and free energy at 200, 300 and 400 °C with each gas at 1 bar, in eV": {"rev-vdW-DF2": [-2.42, -2.42, -2.41, -2.4], "r²SCAN+rVV10": [-2.62, -2.61, -2.61, -2.6], "optB88-vdW": [-2.62, -2.61, -2.6, -2.6], "RPBE": [-2.12, -2.12, -2.11, -2.1]}, "agreement": "The functionals agree on the sign at 300 °C, where they differ by up to 0.50 eV, or 21% of its mean size."}}, "decomposition_in_the_gas": {"method": "Single points in Gaussian bases in our DFT code, on PBE0-D3(BJ) structures, for the single steps that a search with the learned potential OrbMol-v2 found likeliest. Saddles have transition-state theory's rates, and bonds that break without one a ceiling, from rejoining at every collision. The rates are for 10 Pa of the vapour in 100 Pa of N2, and are forward ones alone, so less is lost where the products rejoin. Surfaces, chains and routes of several steps aren't counted, and can be far faster. Against 5 measured rates of silanes' and aluminium alkyls' eliminations at high pressure, the rates were off by a mean factor of 18.1 in ωB97M-V, 19.8 in PBE0-D3(BJ) and 86.0 in r²SCAN-D4. As free-energy barriers, in ωB97M-V, 8 differences between them of over 0.2 eV (0.68 on average) were 29% off, and 100% had the right sign. So ωB97M-V missed our pass mark (tenfold, with differences under 50% off and 85% right in sign). No transition metal's rate was checked, nor the slowing at low pressure. These rates aren't in the simulation.", "Cu(dmap)2": {"fastest_at_400_°C": "Cu(dmap)2 → CuH(dmap) + CH3N(CH3)CH2C(CH3)O", "log10 of the calculated channels' forward rate per second at 200, 300 and 400 °C": {"ωB97M-V": [-3.4, -0.4, 1.7], "PBE0-D3(BJ)": [-2.5, 0.4, 2.4], "r²SCAN-D4": [-1.3, 1.3, 3.2], "ωB97M(2)": [-3.2, -0.2, 1.9]}}, "H2O2": {"fastest_at_400_°C": "H2O2 → 2 OH", "doubts": ["The total lacks H2O2 → H2 + O2, which has no rate but may be faster."], "log10 of a ceiling on the calculated channels' forward rate per second at 200, 300 and 400 °C": {"ωB97M-V": [-11.9, -8.1, -5.5], "PBE0-D3(BJ)": [-11.1, -7.5, -4.9], "r²SCAN-D4": [-10.5, -7.0, -4.5], "ωB97M(2)": [-12.1, -8.3, -5.6], "CCSD(T)": [-11.5, -7.8, -5.2]}}}}, "simulated_growth": {"about": "Simulated every 25 °C. Growth is the metal's atoms a nm² in the last cycle, and counts from 0.15. It's unlimited, as in chemical vapour deposition, if it's over 30 or if a dose of the precursor by itself still deposits over a quarter as much after 200 to 1,900 s of it, on the shared steps, which lack any traps or routes that this cycle's add. That deposit may then still be changing, by tenfold or more. What one reactant deposits otherwise is named at about that share, and etching is a net loss of the metal. Such rates assume an endless supply of gas. Self-limited growth needn't be saturated, since the cycle may clear the residues that stop a reactant by itself. A window is where growth is self-limited, the metal's share of the deposit is within 9 at.% of the film's, the precursor doesn't go on depositing with its residues, and no foreign solid is named. One is named only if it's favoured at the end of every dose (in unlimited growth, of the precursor's), among the elements and the incomplete set of compounds, nearly all binary, that were calculated. The face also has to hold over one atom a nm² of each of its foreign elements, even if only in whole ligands, so a solid may be favoured within a window too. Of several, the one that gains most for each of its atoms is named, though another may be more stable. All four functionals put every checked deposition from a halide, a carbonyl or RuO4 too far uphill, by about half of its enthalpy's mean size, so a lack of growth, or etching, may be false even where they agree.", "doubt": "Published ALD with this precursor runs at 80 to 175 °C, so any deposition by itself there, and the unlimited growth that follows from it, are probably false. As the precursor lands, a ligand already lets go of much of its hold on the metal, so its binding includes that, and its first barriers aren't those of the whole molecule. Whether a search finds such a form is partly chance, and can make similar precursors' binding differ by over 2 eV. The precursor's carbon has no sink in the model's main runs, so any that stays shuts the face, and limits the growth by assumption. A lack of deposition by the precursor alone, or a window's upper end, is therefore no sign that it's stable. In the other limit, if its carbon can also become graphite with no barrier, which may be too easy, the precursor alone first goes on depositing at 50 °C in rev-vdW-DF2. Only bare C atoms and chains become graphite, so any other fragments can jam the face, and delay that by over 100 K. Near or below the simulated amounts of O*, DFT's layers rebuild the face or react, so their saturation is unsure, and a real face may go on reacting.", "rev-vdW-DF2": {"outcomes": {"50 to 100 °C": "no growth of Cu, with solid CuO favoured", "125 °C": "unlimited growth, with solid C favoured", "150 to 350 °C": "unlimited growth", "375 °C": "unlimited growth, with solid C favoured", "400 to 650 °C": "unlimited growth"}, "°C": [100, 150, 200, 250, 300, 350, 400], "Cu in a cycle": [0, 2100, 13000, 62000, 130000, 130000, 120000], "Cu from the precursor alone, with no sink for its carbon": [1000, 2500, 14000, 65000, 130000, 130000, 120000], "Cu from the precursor alone, if its residues can form solids, and its carbon graphite, with no barrier": [1000, 2500, 14000, 65000, 130000, 130000, 120000], "C left in broken ligands by its first dose": [0, 0, 0, 0, 0, 0, 0], "at_100_°C_where_the_cycles_give_no_growth": {"left_on_each_nm2": {"O*": 8.6, "CuO(dmap)*": 2.3}, "most_limiting_step": "The face is still slowly filling with C and O, of which the doses remove less than they bring."}}, "r²SCAN+rVV10": {"outcomes": {"50 °C": "no growth of Cu, with solid CuO favoured", "75 °C": "no growth of Cu, with solid C favoured", "100 to 125 °C": "no growth of Cu, with solid CuO favoured", "150 °C": "no growth of Cu, with solid C favoured", "175 to 200 °C": "no growth of Cu, with solid CuO favoured", "225 °C": "unlimited growth, with solid C favoured", "250 °C": "unlimited growth", "275 to 650 °C": "unlimited growth, with solid C favoured"}, "°C": [100, 150, 200, 250, 300, 350, 400], "Cu in a cycle": [0, 0, 0.08, 18000, 77000, 130000, 120000], "Cu from the precursor alone, with no sink for its carbon": [330, 760, 5400, 22000, 82000, 130000, 120000], "Cu from the precursor alone, if its residues can form solids, and its carbon graphite, with no barrier": [330, 760, 5400, 22000, 82000, 130000, 120000], "still_changing_in_the_last_cycle": "225 °C", "earlier_cycles_that_did_grow_where_the_last_doesn't,_if_ten_or_more": {"200 °C": 14}, "C left in broken ligands by its first dose": [0, 0.13, 0.042, 0.024, 0.014, 0.0089, 0.43], "at_200_°C_where_the_cycles_give_no_growth": {"left_on_each_nm2": {"O*": 8.9, "N*": 2.2, "CuO(dmap)*": 1.4, "CN*": 0.11}, "most_limiting_step": "CuO(dmap)* → CuO* + dmap*, in the dose and purge of Cu(dmap)2. Its barrier on the bare face is 0.95 eV. Made ten times faster both ways, it raises the growth a few cycles later from 0.08 to 0.55, the most of 27 tried that pile up no residue. Over the last 20 of 200 more cycles the mean growth is 0.55 with that haste, and 0.081 without."}}, "optB88-vdW": {"outcomes": {"50 to 75 °C": "no growth of Cu, with solid CuO favoured", "100 to 125 °C": "unlimited growth, with solid C favoured", "150 to 200 °C": "unlimited growth, with solid Cu3N (which is unstable to its elements at 300 °C, and so stands for an impure film) favoured", "225 to 375 °C": "unlimited growth", "400 °C": "unlimited growth, with solid C favoured", "425 to 650 °C": "unlimited growth"}, "°C": [100, 150, 200, 250, 300, 350, 400], "Cu in a cycle": [58, 870, 8100, 37000, 120000, 130000, 120000], "Cu from the precursor alone, with no sink for its carbon": [88, 910, 8300, 38000, 120000, 130000, 120000], "Cu from the precursor alone, if its residues can form solids, and its carbon graphite, with no barrier": [88, 910, 8300, 38000, 120000, 130000, 120000], "C left in broken ligands by its first dose": [0, 0, 0, 0, 0, 0, 0], "at_75_°C_where_the_cycles_give_no_growth": {"left_on_each_nm2": {"O*": 8.8, "CuO(dmap)*": 2.2, "CH3C(O)O*": 0.064, "CH3N(CH2)CHO*": 0.064}, "most_limiting_step": "The face is still slowly filling with N and O, of which the doses remove less than they bring."}}, "RPBE": {"outcomes": {"50 to 100 °C": "no growth of Cu", "125 to 375 °C": "no growth of Cu, with solid Cu2O favoured", "400 to 650 °C": "no growth of Cu"}, "°C": [100, 150, 200, 250, 300, 350, 400], "Cu in a cycle": [0, 0, 0, 0, 0, 0, 0], "Cu from the precursor alone, with no sink for its carbon": [0, 0, 0, 0, 0, 0, 0], "Cu from the precursor alone, if its residues can form solids, and its carbon graphite, with no barrier": [0, 0, 0, 0, 0, 0, 0], "C left in broken ligands by its first dose": [0, 0, 0, 0, 0, 0, 0], "at_400_°C_where_the_cycles_give_no_growth": {"left_on_each_nm2": {"O*": 6.7}, "most_limiting_step": "Cu(dmap)2* + O* → Cu(CH3N(CH3)CH2C(CH3)O)(dmap)* + OH*, in the dose and purge of Cu(dmap)2. Its barrier on the bare face is 0.86 eV. Made ten times faster both ways, it raises the growth a few cycles later from 5.7e-06 to 3.2e-05, the most of 16 tried that pile up no residue. Over the last 20 of 200 more cycles the mean growth is 3.2e-05 with that haste, and 5.7e-06 without."}}, "rev-vdW-DF2, if every adsorbate crowds every other": {"50 to 375 °C": "no growth of Cu, with solid CuO favoured", "400 °C": "no growth of Cu, with solid Cu2O favoured", "425 to 650 °C": "unlimited growth"}}, "one_simulated_cycle": {"about": "Cycle 100 of rev-vdW-DF2's simulation at 125 °C, on each nm². Only the largest amounts are given.", "doses": [{"dose": "Cu(dmap)2", "gases_given_off_less_taken_up": {"CH3N(CH3)CH2C(CH3)O(g)": 870, "Cu(dmap)2(g)": -450, "H2(g)": 410, "Hdmap(g)": 38, "H2O(g)": 7.8}, "left_after_its_purge": {"CH2C(O)CHNCHO*": 0.068}}, {"dose": "H2O2", "gases_given_off_less_taken_up": {"H2O(g)": 7.8, "H2O2(g)": -7.8}, "left_after_its_purge": {"O*": 7.8, "CH2C(O)CHNCHO*": 0.067}}]}, "simulated_window_up_to_400_°C": {"rev-vdW-DF2": "none", "r²SCAN+rVV10": "none", "optB88-vdW": "none", "RPBE": "none", "agreement": "No functional has one.", "rev-vdW-DF2, if every adsorbate crowds every other": "none"}}